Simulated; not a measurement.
{"film": "fluorosilicate glass (SiOF) with 7% F", "guest": "Ba", "method": "Plane-wave PAW DFT in our DFT code, at Γ, in fixed periodic cells with one added atom of the guest. Many starts were proposed by a learned potential, and r²SCAN found every structure here, with a cutoff of 330 eV, coarse grids and a held total spin. Energies are single points at those structures, with a free spin and the program's search for lower electronic states, in r²SCAN, r²SCAN+rVV10 and PBEsol at 570 eV, and in HSE06 and DD-PBE0 at 510 eV. (The cutoffs are smooth, and the program's warnings quote their upper ends, 10% higher.) Another method may prefer another site, spin or path than r²SCAN's. DD-PBE0 is PBE0 with 1/ε∞ of exact exchange, here 0.48. A full shell with a wide gap was tested for a magnetic state only in r²SCAN. There is no spin–orbit coupling, and no thermal or zero-point term. A cell's highest filled and lowest empty Kohn–Sham levels are given where they lie at the guest, shifted for its images, which can put them outside the gap.", "cells": "The film is modelled by 5 periodic cells, with no surface, which were chosen from 12 for a low energy and a wide gap. Each was built from chosen groups, with no dangling bond, by Wooten, Winer and Weaire's bond switching on our own rough springs, at a chosen 2.1 g/cm³, so its chemistry is assumed, and a deposited film has more defects. The learned potential PET-MAD-S 1.6 then relaxed each, with or without a brief anneal, and kept whichever of 50 or more local disturbances lowered it, and r²SCAN+rVV10 relaxed it to zero stress. This record uses 3 of them.", "check_against_measurements": "We found no measured energy of solution or charge level to check these against. Ten ions' bonds in silica, two silicate glasses and As₂Se₃ were a mean of 3.7% from those in X-ray absorption, and mostly too long, which missed our mark of 3%. The measured ions have compensating charges nearby, which these lack, and six are in a glass of another composition.", "known_errors": "Cells scatter by a median 0.14 eV, and in 10 trials another seed's first search moved the stablest energy by a mean of 0.15 eV (each about 6% of a typical one), and at worst by 0.65 eV. In cells four times as large, 9 energies at charge +1 moved by a mean of 0.02 eV (about 1%), 16 at +2 by 0.10 eV (2%), and 10 at higher charges by 0.25 eV (5%), and at worst by 0.53 eV. About a tenth of charged sites have a potential that is centred away from the guest, and can be further off. VASP's r²SCAN, at the same structures, differed from 21 energies of solution by a mean of 0.04 eV (1.5%). A search twice as hard found a site over 0.1 eV lower for 16 of 81 charges, and ended that much higher for 3. Real films have rarer and deeper sites, and other defects, than a few small cells do, and their density may differ.", "film_alone": {"atoms_in_a_cell": {"Si": 36, "F": 8, "O": 68}, "density_g_per_cm3": 2.2, "r²SCAN_permittivity_at_Γ_as_a_median_of_three_cells": {"static": 3.58, "optical": 2.07}, "gap_at_Γ_eV": {"r²SCAN": 6.57, "r²SCAN+rVV10": 6.45, "PBEsol": 5.86, "HSE06": 7.68, "DD-PBE0": 10.86}}, "definitions": "An energy of solution is that of moving one atom from its own crystal (bcc Ba, relaxed in each semilocal method on a dense mesh), or from the vacuum, to the lowest site found in a cell. Any electrons go to or from the middle of that method's gap. A real contact sets another Fermi level, and each eV higher adds the charge × 1 eV, so a negative energy needn't mean that the metal dissolves. A charge is the whole cell's, and needn't be the guest's oxidation state. Its images are corrected by Kumagai and Oba's scheme. Charges from 0 to +2 were tried. A learned potential relaxed over 100 starts in a cell, in its voids and its bonds, and at each charge r²SCAN relaxed the lowest few and some others. The guest replaces no atom, so a slow reaction with the film could end lower. A charge has values only if r²SCAN leaves no loose electron, hole or spin in the film in at least half of the cells, though the film's own bonds may take up or give a pair of electrons. A level under 0 or over the gap lies in a band. Two of the film's atoms count as bonded up to 0.33 Å over their covalent radii's sum, unless both are Si, Ge, B or P and they share two or more N, O or C neighbours. A bond is listed as broken or made only if their distance also changes by over 0.5 Å, and a metal's contacts with metals, Si or Ge aren't listed.", "stablest_charge_at_mid-gap": {"r²SCAN": "+2", "r²SCAN+rVV10": "+2", "PBEsol": "+2", "HSE06": "+2", "DD-PBE0": "+2"}, "its_mean_energy_of_solution_eV": {"from_its_crystal": {"r²SCAN": -2.84, "r²SCAN+rVV10": -3.15, "PBEsol": -2.45}, "from_the_free_atom": {"r²SCAN": -4.86, "r²SCAN+rVV10": -5.35, "PBEsol": -4.57, "HSE06": -4.93, "DD-PBE0": -5.84}}, "references'_moments_μB": {"an_atom_of_its_crystal": {"r²SCAN": 0.0, "r²SCAN+rVV10": 0.1, "PBEsol": 0.0}}, "mean_charge_levels_over_the_valence_edge_eV": {"r²SCAN": {"+2/0": 4.21}, "r²SCAN+rVV10": {"+2/0": 4.19}, "PBEsol": {"+2/0": 3.73}, "HSE06": {"+2/0": 5.08}, "DD-PBE0": {"+2/0": 7.2}}, "methods_agree_on": {"the_stablest_charge": true, "the_sign_from_its_crystal": true, "the_sign_from_the_free_atom": true}, "by_charge": {"0": {"mean_from_its_crystal_eV": {"r²SCAN": -1.0, "r²SCAN+rVV10": -1.21, "PBEsol": -0.86}, "mean_from_the_free_atom_eV": {"r²SCAN": -3.01, "r²SCAN+rVV10": -3.41, "PBEsol": -2.98, "HSE06": -2.46, "DD-PBE0": -2.29}, "r²SCAN_lowest_sites": {"cell 1": {"from_its_crystal_eV": -1.04, "film's_bonds_changed": {"broken": {"Si–F": 1}}, "neighbours_Å": "F 2.25, F 2.76, O 3.05, O 3.17, O 3.34, Si 3.47", "guest's_Bader_charge_e": 1.64, "cell's_moment_μB": 0, "highest_filled_level": {"over_the_film's_valence_edge_eV": 3.38, "share_on_the_guest": 0.09}, "atoms_within_3.6_Å_of_the_guest_xyz": "F 1.42 -0.59 1.65; F 0.67 -0.26 -2.67; O -2.13 -0.30 2.16; O -1.79 -1.86 -1.84; O -0.34 -3.31 -0.26; Si 0.11 3.41 -0.64; O 3.32 0.78 -0.96"}, "cell 2": {"from_its_crystal_eV": -0.67, "film's_bonds_changed": {"broken": {"Si–F": 1}}, "neighbours_Å": "F 2.27, F 2.80, O 2.95, O 3.05, O 3.17, Si 3.44", "guest's_Bader_charge_e": 1.65, "cell's_moment_μB": 0, "highest_filled_level": {"over_the_film's_valence_edge_eV": 3.58, "share_on_the_guest": 0.08}, "atoms_within_3.6_Å_of_the_guest_xyz": "F -0.11 1.63 -1.58; F 0.03 -1.14 2.56; O -1.45 -2.55 -0.36; O -1.55 2.31 1.24; O -0.51 -1.70 -2.62; Si 3.14 -1.31 0.45; O -3.51 0.24 0.15; Si -0.68 -3.03 -1.73"}, "cell 3": {"from_its_crystal_eV": -1.29, "film's_bonds_changed": {"broken": {"Si–O": 1}, "made": {"Si–Si": 1}}, "neighbours_Å": "O 2.39, O 2.79, O 2.82, O 2.83, O 2.96, F 3.10, O 3.29", "guest's_Bader_charge_e": 1.71, "cell's_moment_μB": 0, "atoms_within_3.6_Å_of_the_guest_xyz": "O 1.68 0.21 -1.69; O -1.62 0.96 -2.06; O -0.23 1.71 2.23; O 2.06 -1.28 1.47; O 0.01 -0.53 2.91; F -3.04 -0.45 0.35; O -1.51 -1.62 -2.44; O 1.41 3.09 0.66; O -2.24 2.65 -0.22; Si 1.57 -0.86 2.99"}}}, "+1": {"mean_from_its_crystal_eV": {"r²SCAN": -1.4, "r²SCAN+rVV10": -1.72, "PBEsol": -1.13}, "mean_from_the_free_atom_eV": {"r²SCAN": -3.41, "r²SCAN+rVV10": -3.92, "PBEsol": -3.24, "HSE06": -3.03, "DD-PBE0": -3.38}, "r²SCAN_lowest_sites": {"cell 1": {"from_its_crystal_eV": -1.58, "charge_correction_in_that_eV": 0.56, "film's_bonds_changed": "none", "neighbours_Å": "F 2.72, F 2.77, O 2.89, O 2.91, O 2.98, O 3.36", "guest's_Bader_charge_e": 1.31, "cell's_moment_μB": 1.0, "guest's_Hirshfeld_moment_μB": 0.46, "atoms_within_3.6_Å_of_the_guest_xyz": "F 0.28 2.63 -0.62; F 0.79 0.16 -2.65; O -1.98 0.15 2.09; O -0.28 -2.87 -0.36; O -1.71 -1.45 -1.95; O -0.68 -2.02 2.59"}, "cell 2": {"from_its_crystal_eV": -1.41, "charge_correction_in_that_eV": 0.58, "film's_bonds_changed": "none", "neighbours_Å": "F 2.81, O 2.87, F 2.88, O 2.88, O 3.14, O 3.14", "guest's_Bader_charge_e": 1.34, "cell's_moment_μB": 1.0, "guest's_Hirshfeld_moment_μB": 0.43, "atoms_within_3.6_Å_of_the_guest_xyz": "F 2.23 -1.59 0.60; O -1.10 -2.64 -0.30; F 0.43 -1.12 2.62; O -1.26 2.24 1.32; O -3.13 0.12 0.16; O -0.16 -1.82 -2.55; O 0.55 3.44 -0.13; O -1.45 0.28 -3.22; Si -0.34 -3.15 -1.67"}, "cell 3": {"from_its_crystal_eV": -1.19, "charge_correction_in_that_eV": 0.55, "film's_bonds_changed": "none", "neighbours_Å": "O 2.75, O 2.85, O 3.00, O 3.01, O 3.02, O 3.08", "guest's_Bader_charge_e": 1.3, "cell's_moment_μB": 1.0, "guest's_Hirshfeld_moment_μB": 0.46, "highest_filled_level": {"over_the_film's_valence_edge_eV": 4.99, "share_on_the_guest": 0.35}, "atoms_within_3.6_Å_of_the_guest_xyz": "O 1.72 -0.92 1.93; O -2.00 1.24 -1.61; O -1.80 -1.35 -1.98; O -0.43 2.11 2.10; O 1.53 0.23 -2.60; O 2.21 -2.14 -0.23; Si -2.08 0.06 -2.75; O -0.13 0.03 3.53; F -3.48 -0.05 0.65"}}}, "+2": {"mean_from_its_crystal_eV": {"r²SCAN": -2.84, "r²SCAN+rVV10": -3.15, "PBEsol": -2.45}, "mean_from_the_free_atom_eV": {"r²SCAN": -4.86, "r²SCAN+rVV10": -5.35, "PBEsol": -4.57, "HSE06": -4.93, "DD-PBE0": -5.84}, "r²SCAN_lowest_sites": {"cell 1": {"from_its_crystal_eV": -2.91, "charge_correction_in_that_eV": 1.96, "film's_bonds_changed": "none", "neighbours_Å": "F 2.67, F 2.70, O 2.76, O 2.80, O 2.91, O 3.13", "guest's_Bader_charge_e": 1.8, "cell's_moment_μB": 0, "atoms_within_3.6_Å_of_the_guest_xyz": "F 0.58 2.57 -0.44; F 1.12 0.08 -2.46; O -1.39 -1.51 -1.84; O -1.64 0.12 2.27; O 0.07 -2.90 -0.25; O -2.83 0.52 -1.23; O -0.30 -2.02 2.75; O -2.84 1.95 0.85; Si -1.06 -3.08 -1.44"}, "cell 2": {"from_its_crystal_eV": -2.91, "charge_correction_in_that_eV": 2.0, "film's_bonds_changed": "none", "neighbours_Å": "F 2.75, O 2.76, F 2.77, O 2.81, O 3.02, O 3.14", "guest's_Bader_charge_e": 1.79, "cell's_moment_μB": 0, "atoms_within_3.6_Å_of_the_guest_xyz": "F 0.50 -1.04 2.49; O -0.96 -2.56 -0.43; F 2.34 -1.42 0.42; O -1.13 2.29 1.19; O -3.01 0.19 0.06; O -0.02 -1.69 -2.65; O -2.42 -1.88 1.58; O 0.68 3.44 -0.29; O -2.36 0.53 2.55; Si -0.20 -3.06 -1.81; Si -3.17 -0.45 1.57; O -1.28 0.41 -3.33"}, "cell 3": {"from_its_crystal_eV": -2.7, "charge_correction_in_that_eV": 1.94, "film's_bonds_changed": "none", "neighbours_Å": "O 2.71, O 2.73, O 2.92, O 2.93, O 3.02, O 3.04, O 3.11", "guest's_Bader_charge_e": 1.77, "cell's_moment_μB": 0, "atoms_within_3.6_Å_of_the_guest_xyz": "O 0.76 -0.34 -2.57; O 0.77 -1.64 2.05; O -1.13 1.47 2.25; O 0.68 2.73 0.82; O -2.61 0.62 -1.39; O 2.83 0.26 -1.10; O 1.40 -2.78 -0.09; Si 2.37 0.06 -2.65; Si -0.43 2.93 2.01"}}}}, "run_times": ["the guest's starting places, by geometry alone, 3 runs: 11 to 19 s each on 4 vCPUs (AMD EPYC, Intel Xeon).", "relaxations with a learned potential, and not DFT, 18 runs (113 atoms): 5 to 35 s each on one shared H100.", "relaxations at each charge, in r²SCAN at the searches' cutoff, in our DFT code, 3 runs (113 atoms): 941 to 1,414 s each on 8 vCPUs (AMD EPYC, AMD EPYC 9755).", "single points in r²SCAN, then r²SCAN+rVV10, then PBEsol, with the search for lower states, in our DFT code, 12 runs (112 to 113 atoms): 63 to 227 s each on 8 vCPUs (AMD EPYC, Intel Xeon).", "single points in HSE06, then DD-PBE0, with the search for lower states, in our DFT code, 3 runs (112 atoms): 13 to 17 s each on one H200.", "single points in HSE06, then DD-PBE0, with the search for lower states, in our DFT code, 9 runs (113 atoms): 19 to 31 s each on one H100.", "relaxations of the film with the guest taken out, in r²SCAN at the searches' cutoff, in our DFT code, 3 runs (112 atoms): 286 to 593 s each on 4 vCPUs (AMD EPYC, Intel Xeon).", "single points in r²SCAN, with the search for lower states, in our DFT code, 2 runs (112 atoms): 77 to 183 s each on 8 vCPUs (Intel Xeon).", "the free atom in r²SCAN, in our DFT code (1 atoms): 441 s on 8 vCPUs (AMD EPYC).", "the free atom in r²SCAN+rVV10, in our DFT code (1 atoms): 303 s on 8 vCPUs (AMD EPYC).", "the free atom in PBEsol, in our DFT code (1 atoms): 15 s on 8 vCPUs (AMD EPYC).", "the free atom in HSE06, in our DFT code (1 atoms): 33 s on 8 vCPUs (AMD EPYC).", "the free atom in DD-PBE0, in our DFT code (1 atoms): 84 s on 8 vCPUs (AMD EPYC).", "the guest's own crystal, relaxed in r²SCAN, in our DFT code (1 atoms): 53 s on 8 vCPUs (AMD EPYC).", "the guest's own crystal, relaxed in r²SCAN+rVV10, in our DFT code (1 atoms): 241 s on 8 vCPUs (AMD EPYC).", "the guest's own crystal, relaxed in PBEsol, in our DFT code (1 atoms): 17 s on 8 vCPUs (AMD EPYC)."]}